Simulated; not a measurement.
{"formula": "Hf4PtGe", "space_group": "P4/mcc", "property": "Bader charges", "method": {"name": "r²SCAN, with Bader's analysis of the density", "program": "our DFT code", "known_error": "In our tests on over 100 crystals, our DFT code's and VASP's mean charges of an element differed by 0.01 e in the median, and by about 0.3 e at most, in perchlorates, where our DFT code's match a calculation with all the electrons."}, "notes": ["A Bader charge is not an oxidation state: in a salt it's usually smaller, and in an alloy it also counts how the atoms share the space.", "Our own script averages the atoms' charges, and gives any maximum of the density on a bond between two like atoms of a non-metal or metalloid to those atoms.", "Electrons between the atoms, as in an electride, count as an atom's unless the density has a maximum there.", "The values leave out spin–orbit coupling."], "structure": {"cell": {"a": 6.594, "c": 5.395}, "sites": [["Hf", "8m", 0.1565, 0.3407, 0], ["Pt", "2a", 0, 0, 0.25], ["Ge", "2c", 0.5, 0.5, 0.25]], "relaxed_in": "r²SCAN", "starting_structure": "a calculated one from the Alexandria database"}, "values": {"mean_charges_e": {"Hf": 0.92, "Pt": -2.03, "Ge": -1.66}, "mean_basin_volumes_Å3": {"Hf": 18.0, "Pt": 23.5, "Ge": 21.9}}, "ground_state": {"method": "r²SCAN", "program": "our DFT code", "energy_above_hull_meV_per_atom": 47, "magnetic_order": "none"}, "run_times": {"this_property": ["Our DFT code, r²SCAN single point with Bader charges (12 atoms, 384 k-points): 1.7 min on 4 vCPUs (Intel Xeon)."]}}